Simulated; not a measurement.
{"formula": "Ag3AsSe4", "space_group": "Pmn2_1", "property": "Bader charges", "method": {"name": "r²SCAN+rVV10, with Bader's analysis of the density", "program": "our DFT code", "known_error": "In our tests on over 100 crystals, our DFT code's and VASP's mean charges of an element differed by 0.01 e in the median, and by about 0.3 e at most, in perchlorates, where our DFT code's match a calculation with all the electrons."}, "notes": ["A Bader charge is not an oxidation state: in a salt it's usually smaller, and in an alloy it also counts how the atoms share the space.", "Our own script averages the atoms' charges, and gives any maximum of the density on a bond between two like atoms of a non-metal or metalloid to those atoms.", "The remaining notes are on the crystal's structure and ground state.", "r²SCAN+rVV10 puts Cu's and Ag's filled d levels too high, so such a compound's gap is typically 0.6 to 1.1 eV too narrow, and can close."], "caution": "The crystal's structure or ground state is in some doubt; see the notes after the results.", "structure": {"cell": {"a": 7.97, "b": 7.41, "c": 6.663}, "sites": [["Ag", "2a", 0, 0.1628, 0], ["Ag", "4b", 0.2002, 0.2793, 0.3707], ["As", "2a", 0, 0.7996, 0.3997], ["Se", "2a", 0, 0.0755, 0.576], ["Se", "2a", 0, 0.8135, 0.0469], ["Se", "4b", 0.2354, 0.6293, 0.4984]], "relaxed_in": "r²SCAN+rVV10", "starting_structure": "a calculated one from the Alexandria database"}, "values": {"mean_charges_e": {"Ag": 0.33, "As": 0.64, "Se": -0.41}, "mean_basin_volumes_Å3": {"Ag": 21.5, "As": 18.1, "Se": 28.5}}, "ground_state": {"method": "r²SCAN+rVV10", "program": "our DFT code", "energy_above_hull_meV_per_atom": 39, "magnetic_order": "none"}, "notes_on_the_results": {"notes": ["The remaining notes are on the crystal's structure and ground state.", "The crystal's relaxation moved far from the starting structure.", "An estimate puts this formula's other structure higher. It rests on a stored DFT result in our DFT code's r²SCAN, shifted by a fit to the scale of our DFT code's r²SCAN+rVV10. Only the shift depends on a structure that a learned potential relaxed."]}, "run_times": {"this_property": ["Our DFT code, r²SCAN+rVV10 single point with Bader charges (16 atoms, 120 k-points): 24 s on 16 vCPUs (AMD EPYC)."]}}